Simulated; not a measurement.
{"formula": "DyAl3Cl12", "space_group": "P3_112", "property": "point defect", "of": {"defect": "Si on Al's site", "site": ["Al", "6c", 0.0305, 0.4434, 0.2653]}, "method": {"name": "r²SCAN+rVV10 supercell at one k-point, searched from several starting structures in PBEsol, corrected for its size, and set against HSE06's band edges", "program": "VASP 6.6.1, with our DFT code for the band edges and the permittivity, and pydefect 0.10.1 for the correction"}, "notes": ["The remaining notes are on the crystal's structure and ground state.", "Dy is calculated as trivalent, with its 4f electrons held in the core, so their moment and levels are left out. Its PAW file is pslibrary's, regenerated with an added f projector that was set by agreement with VASP.", "The gap in r²SCAN+rVV10 is usually too narrow, but the 4f levels that are left out, above all Pr's and Tb's, can really lie inside a wide gap, and make the real one narrower still."], "caution": "Some of these results are doubtful; see the notes after them.", "structure": {"cell": {"a": 10.331, "c": 15.305}, "sites": [["Dy", "3a", 0.1689, 0.8311, "1/3"], ["Al", "3b", 0.9286, 0.0714, "5/6"], ["Al", "6c", 0.0305, 0.4434, 0.2653], ["Cl", "6c", 0.0092, 0.1754, 0.5147], ["Cl", "6c", 0.0208, 0.4775, 0.6087], ["Cl", "6c", 0.1589, 0.3401, 0.2846], ["Cl", "6c", 0.1616, 0.5028, 0.8041], ["Cl", "6c", 0.2796, 0.1297, 0.3849], ["Cl", "6c", 0.5007, 0.1808, 0.8753]], "relaxed_in": "r²SCAN+rVV10", "starting_structure": "a measured one from the Crystallography Open Database"}, "values": {"host_band_gap_eV": 5.7, "stable_charges": [1, -1], "further_charges_may_be_stable": true, "transition_levels": [{"charges": "+1/-1", "above_valence_band_eV": 3.88, "below_conduction_band_eV": 1.82}], "formation_energy_with_fermi_level_at_valence_band_top_eV": {"+1": -2.18, "0": 1.71, "-1": 5.58}, "formation_energy_with_fermi_level_in_mid_gap_eV": 0.67, "growth_for_these_energies": {"favours_the_defect": "most", "chemical_potentials_from_elements_at_0_K_eV": {"Si": 0.0, "Al": -1.8}, "in_equilibrium_with": ["the phases into which the crystal would decompose, in its place", "elemental Si", "solid AlCl₃ from the Materials Project", "solid SiCl₄ from the Materials Project"]}, "capture_of_a_carrier": {"charge_before": -1, "captures": "hole", "zero_phonon_line_eV": 3.87, "relaxation_energy_eV": 1.47, "mean_phonon_energy_meV": 35, "huang_rhys_factor": null, "classical_barrier_to_nonradiative_capture_eV": 0.98, "emission_peak_if_radiative_eV": 2.4, "emission_width_at_300_K_eV": 0.7}}, "ground_state": {"method": "r²SCAN+rVV10", "program": "our DFT code", "energy_above_hull_meV_per_atom": 39, "magnetic_order_without_4f_moments": "none"}, "notes_on_the_results": {"notes": ["Charges from +1 to −1 were calculated, in a supercell of 48 atoms whose images lie 10.3 Å apart. There, at one mean-value k-point, away from Γ, VASP relaxed 13 defect structures with PBEsol, and then, with r²SCAN+rVV10, the best at each charge that the defect held. A relaxation stops, often at its first step in the second functional, once it is predicted to gain under 4 meV more in the first or 8 meV in the second, and that gain is counted. One that runs out of steps may have up to 50 meV left. The size correction (after Kumagai and Oba) uses a static permittivity taken as 3.9. In our DFT code's perturbation theory with r²SCAN a polar vibration is too near zero in frequency to fix the permittivity, and that vibration is taken as real and very soft. Of two sites it is on the one that is lowest at a charge of +1, by 0.55 eV in PBEsol. Its other charges were started only there, and on another site its levels may differ.", "Aligned by the mean electrostatic potential, HSE06's valence-band top lies 0.61 eV below r²SCAN+rVV10's, and its conduction-band bottom 0.33 eV above r²SCAN+rVV10's, whose gap is 4.76 eV with the supercell's settings. The 4f electrons of Dy are held in the core, so any band edge, level or trapping that they would bring is left out. Unless it is said below, a deep level stays put while those edges move, so its depth changes by that edge's shift.", "The level (+1/−1) takes more than one electron at once, but there the charge 0 lies 0.01 eV higher, so near that a negative U isn't shown.", "At a charge of +1, it has 4 Cl at 1.99 to 2.07 Å, where Al had 4 Cl at 2.09 to 2.21 Å. At a charge of −1, it has 3 Cl at 2.16 to 2.45 Å, where Al had 4 Cl at 2.09 to 2.21 Å (of which 1 Cl is now 3.24 Å away), and lies 1.1 Å off the site, and one Cl atom has moved 2.1 Å off its site.", "The competing phases have Dy only as trivalent, so a real phase with another valence could raise the defect's least cost. These energies put the crystal 39 meV per atom above its competing phases of other formulas, so it is taken as level with them, which narrows the chemical potentials' range or fixes them.", "At a charge of −1 the defect can capture a hole from the valence-band top, which frees 3.87 eV. The atoms then move, by 10.1 amu^½ Å in mass-weighted distance, and give 1.47 eV to phonons, so the emission peaks at 2.40 eV. Of that relaxation, 0.23 eV is the correction for the cell's size, mostly for the ions' polarisation beyond it. The motion and its forces are only those within the cell. By the forces that set off that motion, the phonons' mean energy is 35 meV, and so the Huang–Rhys factor is 42. That makes the band 0.53 eV wide at half its height in the cold, and 0.70 eV at 300 K. The two states' parabolas cross 0.98 eV up, which is the classical barrier to capture without light. Any error in HSE06's gap passes into these energies. This capture is at the level (0/−1), 3.87 eV above the valence-band top and 1.83 eV below the conduction-band bottom. That isn't among the levels above, since the state at a charge of 0 misses being stable by 0.01 eV where it comes nearest. In that state, with one unpaired electron and 49% of the atoms' spin on one Si, it has 3 Cl at 2.06 to 2.18 Å, where Al had 4 Cl at 2.09 to 2.21 Å (of which 1 Cl is now 2.55 Å away), and lies 0.5 Å off the site, and one Cl atom has moved 1.1 Å off its site. Stiff modes rule the phonons' mean energy, and far softer ones the atoms' motion, so that Huang–Rhys factor can't be trusted. The hole is taken from its band's edge, though by this method it first traps itself in this crystal, by 1.08 eV, which would lower the zero-phonon line by as much. In our tests in GaN, this method's emission peaks were 0.15 to 0.9 eV too low.", "Cl₂ is taken as no richer than at 1000 K and 1 bar, and all else is at 0 K. With the Fermi level less than 2.18 eV above the valence-band top, or less than 0.12 eV below the conduction-band bottom, its energy is below zero, so it would form until it had pushed the Fermi level back.", "Only the nearest neighbours are listed, so longer bonds may be left out. HSE06 often makes so wide a gap too narrow, by a few tenths of an eV or, in the widest, by over 2 eV, so levels may lie further from one edge or both than is given, and one just inside the true gap may be missed. The edges' error also passes into the formation energies of charged states, and of those with a shallow or localised carrier.", "The remaining notes are on the crystal's structure and ground state.", "Its volume ends 5% smaller than in the measured structure from which it began. The calculation leaves out thermal and zero-point expansion."], "on_the_method": {"known_error": "Twenty donors' levels were 0.15 eV from measured ones on average, but the seven deeper than 0.1 eV were 0.4 off and the worst 1.4; formation energies were 0.5 eV off for Schottky and Frenkel pairs, nearly all in halides, and a like calculation of neutral oxygen vacancies was 0.8 eV off."}}, "run_times": {"this_property": ["Our DFT code, r²SCAN single point (48 atoms, 12 k-points): 48 s on 4 vCPUs (AMD EPYC).", "Our DFT code, r²SCAN single point (48 atoms, 48 k-points): 26 s on 16 vCPUs (AMD EPYC).", "Our DFT code, r²SCAN single point with band energies, 3 runs (48 atoms): from 18 s (12 k-points, bands at 3 k-points) to 33 s (12 k-points, bands at 18 k-points) on 16 vCPUs (AMD EPYC), summing to 70 s.", "Our DFT code, HSE06 single point (48 atoms, 3 k-points): 2.0 min on 32 vCPUs (AMD EPYC).", "Our DFT code, r²SCAN DFPT Γ-point phonons, permittivity and Born charges with their ground state (48 atoms, 12 k-points): 90 min on 16 vCPUs (AMD EPYC).", "pydefect, finite-size charge corrections, 13 runs: 1 to 2 s each on 4 vCPUs (AMD EPYC), summing to 25 s.", "Its runs, timed or not, include those on the perfect crystal, and any on an element, but not those behind its hull of competing phases."]}}